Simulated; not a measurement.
{"formula": "Ta6Si5", "space_group": "Ibam", "property": "Bader charges", "method": {"name": "r²SCAN, with Bader's analysis of the density", "program": "our DFT code", "known_error": "In our tests on over 100 crystals, our DFT code's and VASP's mean charges of an element differed by 0.01 e in the median, and by about 0.3 e at most, in perchlorates, where our DFT code's match a calculation with all the electrons."}, "notes": ["Sites are numbered by element in the order of the structure's list, and are given only where an element's atoms differ by 0.05 e or more.", "A Bader charge is not an oxidation state: in a salt it's usually smaller, and in an alloy it also counts how the atoms share the space.", "Our own script averages the atoms' charges, and gives any maximum of the density on a bond between two like atoms of a non-metal or metalloid to those atoms.", "Electrons between the atoms, as in an electride, count as an atom's unless the density has a maximum there.", "The values leave out spin–orbit coupling."], "structure": {"cell": {"a": 7.856, "b": 16.719, "c": 5.181}, "sites": [["Ta", "8g", 0, 0.3102, 0.25], ["Ta", "8j", 0.1156, 0.1448, 0], ["Ta", "8j", 0.2481, 0.4355, 0], ["Si", "4a", 0, 0, 0.25], ["Si", "8j", 0.0867, 0.5626, 0], ["Si", "8j", 0.203, 0.7856, 0]], "relaxed_in": "r²SCAN", "starting_structure": "a calculated one from the Open Quantum Materials Database"}, "values": {"mean_charges_e": {"Ta": 0.86, "Si": -1.04}, "charges_of_unlike_sites_e": {"Ta1": 0.77, "Ta2": 1.0, "Ta3": 0.82, "Si1": -1.01, "Si2": -0.87, "Si3": -1.22}, "mean_basin_volumes_Å3": {"Ta": 14.6, "Si": 16.5}}, "ground_state": {"method": "r²SCAN", "program": "our DFT code", "energy_above_hull_meV_per_atom": 91, "magnetic_order": "none"}, "run_times": {"this_property": ["Our DFT code, r²SCAN single point with Bader charges (22 atoms, 320 k-points): 32 s on 16 vCPUs (AMD EPYC)."]}}